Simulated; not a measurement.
{"what": "Modifying a surface, as before an etch: added I, on bare Au(100)", "coverage": "1 I atom in the cell, which is 0.7 per nm², or 1/16 for each (1×1) cell of the unreconstructed face", "series": "The coverage changes, through 1, 4, 8, 12 and 16 in the cell.", "method": "Plane-wave PAW DFT in our DFT code, with a smooth cutoff centred on 570 eV, a Γ-centred 3×3 mesh, a dipole correction, and Gaussian smearing of 0.2 eV, extrapolated to zero. Slabs and gases were relaxed in r²SCAN+rVV10. RPBE and rev-vdW-DF2 are single points on the r²SCAN+rVV10 structures and lattice, and of those only rev-vdW-DF2 has dispersion. The cell keeps the untreated lattice, so a modified layer can be strained. Energies have no zero-point, thermal or spin–orbit terms, and none is a barrier. Each slab's energy had a search for lower electronic states, spin-polarised ones included. Each gas is the lowest of a few shapes, in each functional's own lowest spin, which needn't be the measured ground state.", "starting_surface": "Au₈₀, over 134.5 Å². The slab was cut from the bulk crystal, with 5 atomic layers. The lowest 2 are held at the bulk's places. It lacks any reconstruction that needs a larger cell or another number of atoms, which the real clean face can have.", "search": "Basin hopping with short anneals, on the learned potentials PET-MAD-XS and PET-MAD-S (1.6), which have no spin, tried 7,886 structures, with the added atoms on the surface, in its bonds and beneath it. The lowest structures with other added elements were also tried here, first on a learned potential. The surface's own atoms could move, but none was added or lost. A structure didn't count if a molecule had come off, if two like added atoms had bonded, if one lay among the held atoms, or if it stood over 6 Å above the starting top. DFT calculated 16 of them and relaxed 5, with PET-MAD-S choosing the optimiser's steps. DFT ranked them without spin, apart from the few that had a search for lower states. The lowest in this cell needn't be the real surface's form, nor one that it can reach.", "known_errors": "This kind's check against measurements passed for structures, and missed for energies and levels. In r²SCAN+rVV10, 25 bond lengths of adatoms on metals, Si and Ge were off by a mean 1.3% (0.03 Å), and the commonest site was right in all 30 layers, though for I on Ni(100) the lowest structure was a rebuilt one, and not the measured overlayer. It overbound H, O, Cl and I on metals by a mean 12% of the bond to the free atom (0.41 eV in 14 cases, against a mark of 8%), and by 28% in the four with a halogen. On those 14, rev-vdW-DF2 erred by 12% and RPBE by 5%. They take the lowest calculated coverage, which can be below the measured one. In r²SCAN+rVV10, eight changes of a work function, ionisation energy or electron affinity were off by a mean 38% (0.51 eV, against a mark of 25%), and 11 of 12 measured signs were right. The largest error was 87% (2.6 eV), for O on diamond, where the search found a rebuilt layer that the real surface needn't have. Against nine measured enthalpies of reactions among main-group gases, the bare electronic energies were off by a mean 2% (0.16 eV) in r²SCAN+rVV10, 8% in RPBE, 5% in rev-vdW-DF2 and 2% in HSE06. Against four of tungsten's fluorides, which also lack spin–orbit coupling, r²SCAN+rVV10 overbound by a mean 7% (0.9 eV). Removal energies haven't been checked against measurements, and aren't etch rates. They can jump by several eV between coverages, with how well the hole heals. Of about 1,600 whose remaining atoms another calculation also reached, a fifth were over 10% lower with the rest in its lowest known form. RPBE's removal energies can be far below the others'. In one test each on Si, TiN and HfO₂, relaxing the slabs in RPBE at its own volume raised them by 1, 5 and 19% (up to 0.65 eV), which closed under a fifth of that difference. A second search, twice as hard and from another seed, ended over 0.05 eV a cell above or below the first in 3 of 78 plain overlayers, and in 33 of 76 rebuilt layers. Those 33 differed by a median 3% of the mean reaction energy (0.04 eV), and four by over 10%. On the same structures and one k-point, VASP differed from our DFT code by a mean 0.7% in both 173 reaction energies (0.01 eV) and 100 removal energies (0.03 eV).", "lowest_structure_in_r²SCAN+rVV10": "The added atoms lie on the surface, and break none of its back bonds.", "reaction_energies_eV (negative is downhill)": [{"reaction": "1/2 I₂(g) → I(surface)", "mean_from_the_starting_surface": {"r²SCAN+rVV10": -1.53, "RPBE": -0.75, "rev-vdW-DF2": -1.27}, "methods_on_its_sign": "they agree"}, {"reaction": "I(g) → I(surface)", "mean_from_the_starting_surface": {"r²SCAN+rVV10": -2.57, "RPBE": -1.75, "rev-vdW-DF2": -2.39}, "methods_on_its_sign": "they agree"}, {"reaction": "HI(g) → I(surface) + 1/2 H₂(g)", "mean_from_the_starting_surface": {"r²SCAN+rVV10": -1.48, "RPBE": -0.72, "rev-vdW-DF2": -1.26}, "methods_on_its_sign": "they agree"}], "taking_off_an_atom": {"about": "The energy to take one atom of the surface into the gas, alone or with ligands from within 5 Å. PET-MAD-S ranked up to 12 unlike atoms that have enough within that reach, mostly with only their own and the nearest others, and DFT relaxed what the easiest of those left behind. That had no further search, so each value is an upper bound on its reaction's energy in this cell. A lone atom was taken from a modified site. Bonds and moves are net changes, since a like atom can drop into the hole. Only these products were tried.", "from_this_surface": [{"leaves_as": "Au(g)", "its_unpaired_electrons_in_r²SCAN+rVV10": 1, "energy_eV": {"r²SCAN+rVV10": 4.05, "RPBE": 2.69, "rev-vdW-DF2": 3.62}, "methods_on_the_sign": "they agree", "bonds_cut": {"Au–Au": 7, "Au–I": 1}, "net_bonds_gained_by_the_rest": {"Au–I": 2}, "atoms_tried": 1, "largest_move_of_the_rest_Å": 1.54}, {"leaves_as": "AuI(g)", "its_unpaired_electrons_in_r²SCAN+rVV10": 0, "energy_eV": {"r²SCAN+rVV10": 4.04, "RPBE": 2.17, "rev-vdW-DF2": 3.49}, "methods_on_the_sign": "they agree", "bonds_cut": {"Au–Au": 8, "Au–I": 2}, "net_bonds_gained_by_the_rest": {"Au–Au": 1}, "its_ligands": "It had none of its 1 ligand, and took 1 from other atoms.", "atoms_tried": 4, "largest_move_of_the_rest_Å": 0.35}], "from_the_starting_surface": [{"leaves_as": "Au(g)", "its_unpaired_electrons_in_r²SCAN+rVV10": 1, "energy_eV": {"r²SCAN+rVV10": 4.23, "RPBE": 2.85, "rev-vdW-DF2": 3.81}, "methods_on_the_sign": "they agree", "bonds_cut": {"Au–Au": 8}, "atoms_tried": 1, "largest_move_of_the_rest_Å": 0.12}]}, "the_modified_layer": {"about": "All in r²SCAN+rVV10, as means over each group. For the surface's own atoms, two numbers are the values before and after the modification. Bonds are judged by distance. A back bond joins two of the starting surface's atoms, other than H and terminal groups, and counts as broken once it's 25% longer or another atom has gone into it. ICOHP (more negative for a stronger covalent bond, and not a bond energy) and the bond order ICOBI come from our DFT code's own, still provisional projection, and compare only between bonds of the same elements. Bader's charges are left out where their basins are in doubt. Löwdin's depend on the projection, and show only trends.", "added_atoms": [{"atoms": "1 I, bonded to 2 Au", "height_over_those_Å": 2.17, "Bader_charge_e": -0.12, "Löwdin_charge_e": -0.27, "I–Au": {"length_Å": 2.724, "ICOHP_eV": -1.56, "ICOBI": 0.29}}], "lowest_and_highest_added_atom_over_the_starting_top_Å": [2.27, 2.27], "mean_distance_to_the_nearest_like_added_atom_Å": {"I": 11.6}, "the_surface's_atoms": [{"atoms": "2 Au, bonded to 1 I of the added atoms", "rise_Å": 0.11, "Bader_charge_e": [-0.04, 0.0], "change_of_Löwdin_charge_e": 0.14, "back_bonds_an_atom": {"before": 8.0, "kept": 8.0}, "kept_back_bonds": {"to": "Au", "length_Å": [2.891, 2.958], "ICOHP_eV": [-0.71, -0.64], "ICOBI": [0.116, 0.1]}}], "broken_back_bonds_in_the_cell": 0}, "levels_eV": {"work_function_before_and_after": {"r²SCAN+rVV10": [5.12, 5.16], "RPBE": [4.85, 4.89], "rev-vdW-DF2": [5.31, 5.3]}, "its_change": {"r²SCAN+rVV10": 0.04, "RPBE": 0.04, "rev-vdW-DF2": -0.01}}, "other_structures": {"others_that_r²SCAN+rVV10_relaxed_to_within_0.01_to_0.2_eV_a_cell": 1, "some_with_other_sites_or_bonds (which needn't be the next lowest)": [{"r²SCAN+rVV10_energy_above_this_one_eV_a_cell": 0.03, "added_atoms": "1 I bonded to 4 Au. Broken bonds of the surface's own: 0."}, {"r²SCAN+rVV10_energy_above_this_one_eV_a_cell": 0.39, "added_atoms": "1 I bonded to 2 Au. Broken bonds of the surface's own: 10. New ones: 8."}]}, "structure": {"about": "Relaxed in r²SCAN+rVV10, in Cartesian Å, and without its 48 deepest atoms.", "cell": [[11.597, 0.0, 0.0], [0.0, 11.597, 0.0], [0.0, 0.0, 28.0]], "added": ["I 2.90 1.40 12.45"], "others": ["Au 1.25 1.46 10.29", "Au 4.55 1.46 10.29", "Au 7.25 7.25 10.18", "Au 10.15 7.25 10.18", "Au 7.32 1.45 10.18", "Au 10.07 1.45 10.18", "Au 4.35 7.25 10.18", "Au 1.45 7.25 10.18", "Au 4.36 4.41 10.17", "Au 1.44 4.41 10.17", "Au 1.44 10.09 10.17", "Au 4.36 10.09 10.17", "Au 7.26 4.36 10.17", "Au 10.14 4.36 10.17", "Au 7.26 10.14 10.17", "Au 10.14 10.14 10.17", "Au 2.90 2.87 8.23", "Au 2.90 0.03 8.23", "Au 5.78 2.89 8.17", "Au 0.02 2.89 8.17", "Au 0.02 0.01 8.17", "Au 5.78 0.01 8.17", "Au 2.90 8.71 8.14", "Au 2.90 5.79 8.14", "Au 5.81 8.70 8.14", "Au 11.59 8.70 8.14", "Au 5.81 5.80 8.14", "Au 8.70 5.80 8.14", "Au 8.70 8.69 8.14", "Au 11.59 5.80 8.14", "Au 8.70 11.58 8.12", "Au 8.70 2.91 8.12"]}, "run_times": ["r²SCAN+rVV10 relaxation of the starting surface in our DFT code, with other functionals' single points (80 atoms): 1,830 s on 16 vCPUs (AMD EPYC).", "r²SCAN+rVV10 relaxations of a gas in our DFT code, with other functionals' single points, 6 runs (1 to 2 atoms): 29 to 745 s each on 8 vCPUs (AMD EPYC, Intel Xeon).", "relaxations with the treatment undone, on the learned potential PET-MAD-S (1.6): 16 s on 32 vCPUs (AMD EPYC).", "r²SCAN+rVV10 relaxations of the surfaces that products leave behind, in our DFT code, with other functionals' single points, 2 runs (79 to 80 atoms): 999 to 5,612 s each on 32 vCPUs (AMD EPYC, Intel Xeon Platinum 8488C).", "basin hopping on the learned potentials PET-MAD-XS and PET-MAD-S (1.6), 2 runs (81 atoms): 586 to 1,103 s each on 16 vCPUs (AMD EPYC, Intel Xeon).", "r²SCAN+rVV10 relaxations of a coverage's candidates in our DFT code, with other functionals' single points (81 atoms): 3,618 s on 32 vCPUs (AMD EPYC).", "relaxations with a learned potential, and not DFT (81 atoms): 1 s on one shared H100."]}